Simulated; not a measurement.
{"formula": "RhAu2Bi8", "space_group": "C2/m", "property": "optical response and colour of a metal", "method": {"name": "r²SCAN+rVV10", "program": "dft", "known_error": "In our tests on 21 metals, its reflectance near 633 nm missed the measured one by 4 percentage points in the median, but by 19 to 28 in copper, TiN and AuAl₂, and in an earlier test by 38 in VN."}, "notes": ["The spectrum is that of independent particles, without local fields or spin–orbit coupling. The free electrons' damping isn't calculated, but taken as 0.1 eV. The transitions between bands are smeared by 0.1 eV, and their lifetimes, which would smooth peaks and dips, are left out.", "A reflectance is a flat surface's at normal incidence, and the colour is that of its mirror reflection in daylight. They and ε are means over polarisations. The film is free-standing and has that mean ε, and the sunlight is AM1.5G. The sphere is far smaller than the wavelength, and a value for a range is a mean over photon energy.", "The lowest plasmon is taken as the first energy at which ε₁ rises through zero with an ε₂ under 2, or under 5 if that zero is sharp. The strongest peak of energy loss can lie far higher. Over 8 eV ε₁ often grazes zero, so the plasmon can be many eV wide, and another zero could have counted. Its energy hasn't been tested against measurement."], "structure": {"cell": {"a": 10.306, "b": 8.99, "c": 6.893, "beta": 98.6}, "sites": [["Rh", "2a", 0, 0, 0], ["Au", "4i", 0.1407, 0, 0.4148], ["Bi", "4i", 0.271, 0, 0.0696], ["Bi", "4i", 0.3777, 0, 0.6704], ["Bi", "8j", 0.0706, 0.2105, 0.7419]], "relaxed_in": "r²SCAN+rVV10", "starting_structure": "a calculated one from the Alexandria database"}, "values": {"unscreened_plasma_energy_of_free_electrons_eV": 3.51, "least_unscreened_plasma_energy_over_polarisations_eV": 3.26, "polarisation_of_plasmon_and_onset": "in the direction in which the crystal conducts best", "lowest_plasmon_eV": 12.56, "interband_onset_eV": null, "reflectance_percent": {"450 nm": 64, "550 nm": 63, "633 nm": 63, "650 nm": 63}, "permittivity_at_633_nm": {"ε1": -5.9, "ε2": 27}, "interband_ε2": {"0.5 eV": 94, "0.75 eV": 68, "1 eV": 54, "1.25 eV": 45, "1.5 eV": 37, "2 eV": 27, "3 eV": 15, "5 eV": 5.4}, "plasmonic_quality_−ε1/ε2_at_633_nm": 0.22, "colour_CIELAB": {"L*": 83, "a*": 0, "b*": -1, "C*": 1}, "sunlight_absorbed_by_an_opaque_piece_percent": 34, "daylight_through_a_10_nm_film_percent": 16, "width_of_hyperbolic_range_eV": 0.0, "absorption_of_a_small_sphere_in_water_um2_per_um3": {"400 to 700 nm": 12, "700 to 1350 nm": 3.6}, "mean_interband_ε2_from_800_to_2500_nm": 57}, "ground_state": {"method": "r²SCAN+rVV10", "program": "dft", "energy_above_hull_meV_per_atom": 108, "magnetic_order": "none"}, "notes_on_the_results": {"notes": ["The free electrons' plasma energy is 3.51 eV (3.8 at 31° from c, 3.5 along b and 3.3 at 23° from a). The plasmon is given for light polarised in the direction in which the crystal conducts best. With the transitions between bands, the lowest plasmon lies at 12.56 eV, where that polarisation's ε₁ rises through zero and ε₂, with the free electrons' part, is 0.99.", "For light polarised in the direction in which the crystal conducts best, the ε₂ of the transitions between bands is already over 1 at 0.3 eV, the lowest energy that is looked at, so no onset is given. A clear window, in which it stays under 1 just above the plasmon, is looked for only where the plasmon lies under 5 eV.", "At 633 nm, depending on the polarisation, the reflectance runs from 60 to 66%, a contrast of 6 points.", "The absorption of a small sphere of it in water has no strong, clear peak between 0.5 and 5 eV, but rises to 96 μm² per μm³ by 5 eV. The sphere's plasmon needs ε₁ near −3.5 and a small ε₂.", "From 0.70 eV to 1.16 eV, ε₁ is negative for one polarisation and positive for another, and that is the widest of several such stretches. But to count as hyperbolic it has to be larger in size than ε₂ in both, and no such range is 0.05 eV wide. Within that stretch it comes nearest at 1.04 eV, where ε is −11 + 60i along b and 1.7 + 49i nearly perpendicular to the bc plane.", "The remaining notes are on the crystal's structure and ground state.", "Spin–orbit coupling takes the ground state's density of states at the Fermi level from 0.47 to 0.58 per eV per atom."]}, "run_times": {"this_property": ["r²SCAN+rVV10 single point with independent-particle optics (11 atoms, 245 k-points, 180 bands, k·p interpolation between the k-points): 2.1 min on 16 vCPUs (Intel Xeon)."]}}